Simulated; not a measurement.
{"formula": "BaAl2Sb2O7", "space_group": "R32", "property": "point defect", "of": {"defect": "Tb on Sb's site"}, "method": {"name": "r²SCAN supercell at one k-point, searched from several starting structures in PBEsol, corrected for its size, and set against HSE06's band edges, with the 4f electrons of Tb held in the core, as many as Tb³⁺ has", "program": "VASP 6.6.1, with our DFT code for the band edges and the permittivity, and pydefect 0.10.1 for the correction", "known_error": "This sort of defect wasn't checked systematically, but donors' levels deeper than 0.1 eV were 0.4 eV from measured ones on average, and anion vacancies' 0.6 eV; any level at which the 4f shell of Tb gains or loses an electron is missing, and so is any charge that needs one; formation energies were 0.5 eV off for Schottky and Frenkel pairs, nearly all in halides, and a like calculation of neutral oxygen vacancies was 0.8 eV off."}, "notes": ["Charges from +2 to −2 were calculated, in a supercell of 48 atoms whose images lie 10.2 Å apart. There, at one mean-value k-point, away from Γ, VASP relaxed twelve defect structures with PBEsol, and then, with r²SCAN, the best at each charge that the defect held. A relaxation stops, often at its first step in the second functional, once it is predicted to gain under 4 meV more in the first or 8 meV in the second, and that gain is counted. One that runs out of steps may have up to 50 meV left. The size correction (after Kumagai and Oba) uses a static permittivity of 6.3 to 9.1 by axis.", "An electron that might trap itself beside it wasn't sought. Only the nearest neighbours are listed, so longer bonds may be left out.", "The remaining notes are on the crystal's structure and ground state.", "The gap in r²SCAN is typically 20 to 30% too narrow, by our tests."], "caution": "Some of these results are doubtful; see the notes after them.", "structure": {"cell": {"a": 5.461, "c": 24.014}, "sites": [["Ba", "3a", 0, 0, 0], ["Al", "6c", 0, 0, 0.4286], ["Sb", "6c", 0, 0, 0.2205], ["O", "3b", 0, 0, 0.5], ["O", "18f", -0.0001, 0.5899, 0.0691]], "relaxed_in": "r²SCAN", "starting_structure": "a calculated one from the Materials Project"}, "values": {"stable_charges": null, "transition_levels": null, "formation_energy_with_fermi_level_at_valence_band_top_eV": null, "formation_energy_with_fermi_level_in_mid_gap_eV": null}, "ground_state": {"method": "r²SCAN", "program": "our DFT code", "energy_above_hull_meV_per_atom": 2, "magnetic_order": "none"}, "notes_on_the_results": {"notes": ["The band edges are HSE06's, by our DFT code, 4.4 eV apart. Aligned by the mean electrostatic potential, HSE06's valence-band top lies 0.46 eV below r²SCAN's, and its conduction-band bottom 0.22 eV above r²SCAN's, whose gap is 3.76 eV with the supercell's settings. These values leave out spin–orbit coupling, which hardly changes the ground state's gap. Unless it is said below, a deep level stays put while those edges move, so its depth changes by that edge's shift.", "The defect's levels aren't settled, since at a charge of +2 and −2 the whole cell rearranged. Started from the same rearrangement, the perfect supercell gains nothing that matters in PBEsol, so the rearrangement is the defect's own, and reaches too far for this cell.", "The study goes on without counting those runs of the defect, so none of the numbers below is settled. That leaves no calculated state at a charge of +2 and −2, though one there may be stable. It may lie far lower, so any formation energy below may be far too high, and any charge beyond those that were calculated is a guess. As the Fermi level rises through the gap, the defect's charge goes from +1 to 0, then −1. (+1/0) lies 0.98 eV above the valence-band top and 3.46 eV below the conduction-band bottom: its hole traps itself on a single O (one with 1 Al, 1 Ba and 1 Tb neighbours). That comes from the closed shell's own orbital, counted from the band edge, which avoids the self-interaction that spreads such a carrier. This level moves with that edge, so HSE06's shift is no part of its depth. This study doesn't try the perfect crystal, which may trap a hole as deeply by itself. (0/−1) lies 4.01 eV above the valence-band top and 0.43 eV below the conduction-band bottom.", "At a charge of 0, it has 3 O at 2.14 Å, where Sb had 3 O at 1.96 Å. At a charge of −1, with one unpaired electron and 55% of the atoms' spin on two Sb and two O, it has 3 O at 2.14 Å, where Sb had 3 O at 1.96 Å, and 3 O atoms have moved 0.6 to 0.7 Å towards the defect's site. At a charge of +1 the defect has the trapped hole. 82% of its orbital is on one O, with 7% on another O nearby. The first O's bond to Al, of 1.73 Å, lengthens by 0.06 Å, its bond to Tb, of 2.14 Å, lengthens by 0.21 Å, and its bond to Ba, of 2.58 Å, lengthens by 0.25 Å.", "Formation energy, not settled: 2.62 eV with the Fermi level in mid-gap (1.64 eV at the valence-band top and 2.19 eV at the conduction-band bottom), under the conditions of growth that favour the defect most, with chemical potentials, counted from the elements at 0 K, of −6.58 eV for Tb and 0.00 eV for Sb, in equilibrium with elemental Sb, solid BaAl₂O₄ from the Materials Project, solid Ba₂Sb₂O₅ from the Materials Project, solid BaAl₄Sb₂O₁₂ from the Materials Project and solid Ba₂TbSbO₆ from the Materials Project. The competing phases have Tb only as trivalent, so a real phase with another valence could raise the defect's least cost. These energies put the crystal 2 meV per atom above its competing phases of other formulas, which is within the functional's error, so it is taken as level with them, which narrows the chemical potentials' range or fixes them.", "At a charge of +1 the defect can capture an electron from the conduction-band bottom, which frees 3.46 eV. Its luminescence isn't settled, since its levels aren't, so these numbers are only for information. The atoms then move, by 5.6 amu^½ Å in mass-weighted distance, and give 1.36 eV to phonons, so the emission peaks at 2.10 eV. Of that relaxation, 0.39 eV is the correction for the cell's size, mostly for the ions' polarisation beyond it. The motion and its forces are only those within the cell. By the forces that set off that motion, the phonons' mean energy is 51 meV, and so the Huang–Rhys factor is 27. That makes the band 0.62 eV wide at half its height in the cold, and 0.71 eV at 300 K. The two states' parabolas cross 0.81 eV up, which is the classical barrier to capture without light. Any error in HSE06's gap passes into these energies.", "At a charge of +2, −1 and −2 at least one starting structure didn't settle, or rearranged the whole cell, and is left out. The 4f electrons of Tb are held in the core, so any band edge, level or trapping that they would bring is left out.", "These further numbers aren't settled. States at a charge of +2 and −2 aren't counted, since the whole cell rearranged. If they are counted, then by r²SCAN's own states, at +2, 0, −1 and −2, without the trapped one, (−1/−2) lies 0.41 eV below the conduction-band bottom, and the uncounted state at a charge of +2 misses being stable by 0.37 eV."]}, "run_times": {"this_property": ["Our DFT code, r²SCAN single point (12 atoms, 49 k-points): 8 s on 4 vCPUs (AMD EPYC).", "Our DFT code, HSE06 single point with band energies (12 atoms, 36 k-points, bands at 2 k-points): 34 s on 16 vCPUs (AMD EPYC).", "Our DFT code, r²SCAN single point with band energies (12 atoms, 108 k-points, bands at 4 k-points): 12 s on 4 vCPUs (AMD EPYC).", "Our DFT code, r²SCAN DFPT Γ-point phonons, permittivity and Born charges with their ground state (12 atoms, 49 k-points, further k-points of its own for the field's response): 14 s on 16 vCPUs (AMD EPYC).", "pydefect, finite-size charge corrections, 18 runs: 2 to 4 s each on 4 vCPUs, summing to 46 s.", "Its runs, timed or not, include those on the perfect crystal, and any on an element, but not those behind its hull of competing phases."]}}